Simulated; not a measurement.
{"property": "migration barrier of a dopant or an impurity", "host": "Y2O3", "host_structure": "bixbyite", "guest": "Ni", "defect": "interstitial Ni", "charge": 0, "unpaired_electrons": 0, "choice_of_charge": "A rough first look in r²SCAN tried the charges +2, +1 and 0. This one was taken as the lowest of those over part of the gap. It needn't be the stable one at a given Fermi level.", "definition": "The highest point of the lowest path that was found on which the guest can travel without end in at least one direction, counted from the defect's lowest form (a form is a relaxed local minimum), at a fixed charge and spin. As for diffusion in equilibrium, the path needn't pass through that form, though a guest that starts there has to get out of it first. The guest may take a host atom's site while that atom stays beside it (within 3.3 Å for the lowest form, unless the path has a lower one, and about 4.7 Å on the way, or 0.3 Å more in the larger cell). It leaves out the energy to form the defect, and any trapping at others.", "method": "Plane-wave PAW DFT in our DFT code, on the host's r²SCAN lattice, with the supercell fixed and all atoms free. Forms were relaxed from many starts and joined by climbing-image elastic bands, in r²SCAN at 420 eV, in 80 sites with one mean-value k-point. The search then went on from its low forms and hops in 320 sites with the Γ point. In all it took 96 relaxations and 46 bands in r²SCAN. r²SCAN's barrier is from single points on the deciding structures, at 520 eV with one mean-value k-point. HSE06's adds to each of those the change from r²SCAN to HSE06 in the 80-site cell, where both relaxed the forms and the bands. HSE06 had no search of its own. The barrier has no spin polarisation. Single points at 420 eV, with the searches' k-points, then tested the lowest form and the highest saddle against r²SCAN's triplet and, if that lay under 2.5 eV above, against a start with opposite spins. Warnings about magnetism can come from those. There is no zero-point, thermal, spin–orbit or added dispersion term.", "known_errors": "Against measured barriers of interstitials, r²SCAN missed 13 in covalent semiconductors, mostly silicon, by 0.11 eV on average (at worst 0.75 too low); 5 of H, Li and He in TiO₂, SnO₂ and In₂O₃ by 0.42 eV on average (at worst 1.15 too low); and 10 loosely measured ones, most in nitrides, by 0.43 eV on average (at worst 1.15 too low). HSE06 did about as well. None was of a halogen or in HfO₂, ZrO₂ or Al₂O₃, and a measured barrier can include trapping or be along a harder direction. The search can miss a lower form or path. A second one, with other random starts and twice the effort, moved 3 of 97 barriers by over 0.1 eV. VASP, on the same structures, came within 0.02 eV of 18 r²SCAN barriers of closed-shell defects in hosts with a gap, on average, and 0.11 at worst.", "migration_barrier_eV": {"r2SCAN": 1.58, "HSE06": 1.59}, "r2SCAN_barrier_is_for_travel": "in all three dimensions", "directions": {"about": "These are r²SCAN's as relaxed, and those by extent count from form A. Directions and planes are in the conventional cell, and stand for their equivalents, which together may span more dimensions than one path does. All but the lowest had a lighter search, and so are upper bounds.", "r2SCAN_barriers_by_extent_of_travel_eV": {"in all three dimensions": 1.58}}, "path": {"about": "Structures and energies here are r²SCAN's as relaxed, before the final single points, and energies count from form A. A letter stands for all of a form's copies by symmetry, and a hop may be taken either way. Up to five of the lowest forms are listed, with those on the path. Other atoms than those named may lie well off their sites.", "forms": {"A": {"r2SCAN_energy_eV": 0.0, "is": "Ni between the sites. Nearest to the guest are 2 O at 1.80 Å."}, "B": {"r2SCAN_energy_eV": 0.2, "is": "Ni between the sites. Nearest to the guest are 3 O at 1.93 to 1.99 Å."}, "C": {"r2SCAN_energy_eV": 0.77, "is": "Ni between the sites. Nearest to the guest are 3 O at 2.04 Å and 3 Y at 2.53 Å."}}, "hops": [{"hop": 1, "between": ["A", "A"], "largest_moves": "Ni by 3.3 Å", "r2SCAN_energies_along_it_eV": [0.0, 0.2, 0.27, 0.96, 1.58, 0.94, 0.28, 0.2, 0.0], "is_the_highest": true}], "a_sequence_of_hops_that_repeats": [1], "at_the_highest_saddle": "Nearest to the guest are 1 O at 1.95 Å, 2 O at 2.24 to 2.26 Å and 1 Y at 2.27 Å."}, "r2SCAN_as_relaxed_by_sites_in_the_supercell_eV": {"80": 1.57, "320": 1.58, "80, for the larger cell's form and saddle": 1.57}, "structures": {"about": "The cells are the host's r²SCAN ones. The atoms are those within 4.5 Å of the guest, in Å from it, as r²SCAN relaxed them. The saddle needn't lie beside the lowest form.", "space_group": "Ia-3 (206)", "conventional_cell_ang": [[10.609, 0.0, 0.0], [0.0, 10.609, 0.0], [0.0, 0.0, 10.609]], "supercell_ang": [[-10.609, 10.609, 10.609], [10.609, -10.609, 10.609], [10.609, 10.609, -10.609]], "lowest_form": ["Ni 0.00 0.00 0.00", "O 1.16 -0.52 -1.28", "O -1.16 -0.52 1.28", "Y 0.00 -2.41 0.00", "O 1.52 1.90 1.29", "O -1.52 1.90 -1.29", "Y -0.01 0.87 2.71", "Y 0.01 0.87 -2.71", "Y 2.71 0.86 -0.34", "Y -2.72 0.86 0.34", "Y 0.00 3.12 0.00", "O -1.39 2.35 1.62", "O 1.39 2.35 -1.62", "O 1.39 -3.06 1.64", "O -1.39 -3.06 -1.64", "Y -2.33 -1.83 2.68", "Y 2.33 -1.83 -2.68", "O 1.51 -3.47 -1.29", "O -1.51 -3.47 1.29", "O 1.37 -0.66 3.71", "O -1.37 -0.66 -3.71", "O 3.83 -0.22 1.27", "O -3.84 -0.22 -1.27", "O 3.96 -0.67 -1.62", "O -3.96 -0.67 1.62", "O -1.50 -0.23 4.07", "O 1.50 -0.23 -4.07", "Y 2.98 -1.82 2.64", "Y -2.98 -1.82 -2.64"], "highest_saddle": ["Ni 0.00 0.00 0.00", "O -0.46 -1.87 -0.32", "O 2.13 0.60 -0.34", "O -0.15 0.74 2.13", "Y 1.47 -1.00 1.41", "Y -1.54 -0.76 -2.02", "O -2.68 0.28 -0.34", "Y -1.83 1.89 1.06", "O 0.11 0.65 -2.81", "Y 1.12 2.24 -1.57", "O -0.23 3.10 0.03", "O 0.08 -2.21 2.65", "O 2.57 -2.33 0.01", "Y 1.11 -3.04 -1.58", "Y -1.49 -0.75 3.36", "O 2.76 0.36 2.55", "Y -1.19 -3.43 1.09", "O -0.25 -2.24 -3.23", "Y 3.77 -0.76 -1.23", "O -3.09 0.63 2.55", "Y 3.44 1.92 1.08", "O -2.79 -2.25 2.12", "Y 1.17 1.58 3.75", "O 2.62 -1.79 -2.86", "O -2.80 0.74 -3.23", "Y -4.15 -0.76 1.06", "O 2.63 3.51 -0.31", "O -3.11 3.17 -0.42", "Y 1.14 -0.75 -4.26"]}, "warnings_in_any_run_including_those_set_aside": {"cutoff_below_recommended": "The cutoff of 420 eV is below the recommended 500 eV.", "changed_orbitals": "An atom's p, d or f electrons moved to other orbitals or atoms between two SCF runs.", "neb_electronic_states": "The barrier may be based on energies from two different electronic states.", "neb_end_point": "The last end point is at least 0.178 eV higher than another geometry on the same side of the energy maximum, so the barrier from this end point is underestimated.", "lost_moment": "An atom or the cell lost its initial magnetic moment."}, "run_times": ["a first look at one charge, with several r²SCAN relaxations side by side, in our DFT code (81 atoms): 336 s on 16 vCPUs (AMD EPYC).", "a stretch of the search, which is many r²SCAN relaxations and elastic bands, in our DFT code, 2 runs (81 to 321 atoms): 4,022 to 4,598 s each on 16 vCPUs (AMD EPYC).", "r²SCAN single point, in our DFT code, 2 runs (81 atoms): 26 to 28 s each on 16 vCPUs (AMD EPYC).", "r²SCAN single point, at the higher cutoff and on the finer mesh, in our DFT code, 4 runs (321 atoms): 176 to 185 s each on 16 vCPUs (AMD EPYC).", "relaxations in r²SCAN and then in HSE06, in our DFT code, 2 runs (81 atoms): 95 to 113 s each on 16 vCPUs (AMD EPYC).", "elastic bands in r²SCAN and then in HSE06, with their ends' relaxations, in our DFT code, 2 runs (81 atoms): 516 to 702 s each on 16 vCPUs (AMD EPYC).", "HSE06 single point, in our DFT code (81 atoms): 77 s on 16 vCPUs (AMD EPYC).", "r²SCAN single points that test a closed shell against spin-polarised states, in our DFT code (321 atoms): 447 s on 16 vCPUs (AMD EPYC).", "r²SCAN and HSE06 single points that test a closed shell against spin-polarised states, in our DFT code, 2 runs (81 atoms): 436 to 481 s each on 16 vCPUs (AMD EPYC)."]}